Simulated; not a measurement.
{"formula": "K2FePuO6", "space_group": "Fm-3m", "property": "magnetic ground state among collinear orders", "method": {"name": "r²SCAN+U (U = 2.5 eV on Fe and 1 eV on Pu)", "program": "dft", "known_error": "On oxides and halides with a U in our tests, it told rightly whether a magnet has a net moment or is an antiferromagnet in 158 of 184, missed measured ordered moments by 0.3 μB on average, and gave an order to 10 of 11 that really have none."}, "notes": ["The moments are spins alone, and a site's is that within a sphere whose radius is about 0.4 of its atom's shortest bond.", "The values with spin–orbit coupling rest on a further run, with no atom moved and the spins started along c. All the others leave it out. A small change in an actinide's spin doesn't show that the coupling matters little.", "The moments on plutonium are the spins alone, without the orbital moment, which opposes the spin and is usually as large or larger. The real moments on plutonium, and their order, may be quite different, or they may vanish.", "In our tests on oxides, the gap in r²SCAN with a U missed measured ones by 0.5 eV on average, and was about as often too wide as too narrow.", "With spin–orbit coupling a gap in r²SCAN+U is usually too narrow, so it needn't be nearer the real one than the gap without."], "caution": "Some of these results are doubtful; see the notes after them.", "values": {"magnetic_order": "ferromagnetic", "kind_of_order_is_decided_in_this_method": true, "net_moment_μB_per_formula_unit": 6.0, "magnetisation_T": 0.53, "site_moments_μB": {"Fe": 3.9, "Pu": 1.61}, "with_spin_orbit": {"sizes_of_spin_moments_μB": {"Fe": 3.91, "Pu": 1.47}, "net_spin_moment_μB_per_formula_unit": 5.93}, "without_it_on_the_same_k_points": {"sizes_of_spin_moments_μB": {"Fe": 3.9, "Pu": 1.61}, "net_spin_moment_μB_per_formula_unit": 6.0}, "list_of_orders": [{"order": "parallel spins", "energy_meV_per_magnetic_atom": 0}, {"order": "spins opposed in 1/6 of the Fe–Pu pairs at 4.03 Å", "energy_meV_per_magnetic_atom": 33}, {"order": "spins opposed in 1/3 of the Fe–Pu pairs at 4.03 Å", "energy_meV_per_magnetic_atom": 56}, {"order": "spins opposed in half of the Fe–Pu pairs at 4.03 Å", "energy_meV_per_magnetic_atom": 104}]}, "structure": {"cell": {"a": 8.064}, "sites": [["K", "8c", 0.25, 0.25, 0.25], ["Fe", "4a", 0, 0, 0], ["Pu", "4b", 0.5, 0.5, 0.5], ["O", "24e", 0.2501, 0, 0]], "relaxed_in": "r²SCAN+U (U = 2.5 eV on Fe and 1 eV on Pu)", "starting_structure": "a calculated one from the Alexandria database"}, "ground_state": {"method": "r²SCAN+U", "program": "dft", "energy_above_hull_meV_per_atom": 33}, "notes_on_the_results": {"notes": ["By their coarse meshes of k-points, the list's energies can be several meV off.", "The pairs that O bridges at over 140° are Fe–O–Pu at 4.03 Å (180°).", "This is the lowest state found from seven collinear starts. The list's distances and energies, per Fe or Pu atom, are from rougher runs with fewer k-points, on the structure relaxed from parallel spins. With the two compared states relaxed and with the full k-points, the best other state of short period (spins opposed in 1/3 of the pairs at 4.03 Å) lies 55 meV per Fe or Pu atom higher. An order that turns over less often, as with two layers up and two down, or unevenly, as with one spin in four, lies closer to parallel spins, at +33 meV per Fe or Pu atom in the rougher runs, but isn't counted as the best other state. The list leaves out further states, from +117 up.", "The electrons with a U may settle in several states, and this is the lowest that a search found in this cell."]}}